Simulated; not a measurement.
{"formula": "Sr6Ag2Au", "space_group": "P2_1/c", "property": "relaxed structure and formation energy", "method": {"name": "r²SCAN", "program": "dft", "known_error": "On alloys and other crystals with few anions or none in our tests, it missed measured formation enthalpies by 0.05 eV per atom and volumes by 1.5% on average. Its competing phases and elements may have used any of our builds. Put on one zero, their energies agreed within 0.13 meV per atom in nine of ten, but about one magnetic run in fifty ended in another state."}, "notes": ["A learned potential took the relaxation's first steps, and DFT finished it. No distortion of lower symmetry was looked for, except any that an order of spins or orbitals brings, so the crystal may be unstable against one.", "The values with spin–orbit coupling rest on a further run, with no atom moved. All the others leave it out.", "The hull is built from a list of measured and predicted phases of these elements, in the same method. Most of those were relaxed by a learned potential and then loosely by DFT, which in a few left the potential's cell as it was.", "In our tests the cohesive energies of 22 transition metals missed by 0.4 eV per atom on average, and a compound carries its elements' errors in proportion.", "The states at the Fermi level are averaged over about 0.1 eV.", "A label such as Sr1 counts that element's sites, in the structure's order.", "The formation energy is relative to fcc Sr (ferromagnetic in r²SCAN, unlike the real metal; the moments lower that metal by about 8 meV per Sr atom), fcc Ag and fcc Au.", "Our list of phases has no other structure of this formula, so none was compared."], "structure": {"cell": {"a": 7.579, "b": 8.442, "c": 13.524, "beta": 123.65}, "sites": [["Sr", "4e", 0.0995, 0.1779, 0.4319], ["Sr", "4e", 0.2676, 0.6763, 0.4314], ["Sr", "4e", 0.4043, 0.043, 0.2504], ["Ag", "4e", 0.1955, 0.117, 0.7481], ["Au", "2a", 0, 0, 0]], "relaxed_in": "r²SCAN", "before_relaxation": {"source": "a calculated one from the Alexandria database", "space_group": "P2_1/c", "cell": {"a": 7.555, "b": 8.536, "c": 13.412, "beta": 123.59}, "sites": [["Sr", "4e", 0.0988, 0.1775, 0.4339], ["Sr", "4e", 0.2737, 0.6774, 0.4326], ["Sr", "4e", 0.4065, 0.0417, 0.2531], ["Ag", "4e", 0.1929, 0.1188, 0.7469], ["Au", "2a", 0, 0, 0]]}}, "values": {"formation_energy_eV_per_atom": -0.306, "energy_above_hull_meV_per_atom": 25, "cohesive_energy_eV_per_atom": 2.52, "band_gap_eV": 0.0, "states_at_fermi_level_per_eV_per_atom": 0.73, "unenhanced_sommerfeld_coefficient_mJ_per_K2_per_mol_of_atoms": 1.73, "density_g_per_cm3": 4.33, "volume_Å3_per_atom": 40.01, "magnetic_order": "none", "formation_energy_with_spin_orbit_eV_per_atom": -0.306, "band_gap_with_spin_orbit_eV": 0.0, "states_at_fermi_level_with_spin_orbit_per_eV_per_atom": 0.74, "dimensions_of_bonding": 3, "is_polar": false, "nearest_neighbours_Å": {"Sr–Au": 3.05, "Sr–Ag": 3.27}, "neighbours": {"Sr1": "1 Au at 3.10 Å and 3 Ag (1 at 3.33, 1 at 3.42 and 1 at 3.95 Å)", "Sr2": "1 Au at 3.05 Å and 3 Ag (1 at 3.33, 1 at 3.44 and 1 at 4.01 Å)", "Sr3": "1 Au at 3.08 Å and 2 Ag at 3.27 and 3.31 Å", "Ag": "8 Sr (6 at 3.27 to 3.44 and 2 at 3.95 to 4.01 Å)", "Au": "6 Sr (2 at 3.05, 2 at 3.08 and 2 at 3.10 Å) [octahedron]"}, "lowest_mixture_of_other_formulas": [{"formula": "Sr3Ag2", "space_group": "R-3", "share_of_atoms": 0.417, "formation_energy_eV_per_atom": -0.236, "structure_is_from": "the Materials Project"}, {"formula": "Sr5Au2", "space_group": "C2/c", "share_of_atoms": 0.389, "formation_energy_eV_per_atom": -0.513, "structure_is_by_analogy": true}, {"formula": "Sr5Ag2", "space_group": "C2/c", "share_of_atoms": 0.194, "formation_energy_eV_per_atom": -0.168, "structure_is_from": "Alexandria"}], "energy_above_that_mixture_meV_per_atom": 25}, "notes_on_the_results": {"notes": ["No lower state came from starting with parallel spins. The relaxation ended with a net 0.52 μB in its cell of 18 atoms, which counts as only a trace, so the final run had no spin."]}, "run_times": {"relaxation_and_ground_state": ["The learned potential PET-MAD, first guess at the structure, which DFT may not use (18 atoms): 11 s on 4 vCPUs (AMD EPYC).", "r²SCAN single point (18 atoms, 18 k-points, spin-polarised): 73 s on 4 vCPUs (AMD EPYC).", "r²SCAN single point, 3 runs (18 atoms, 54 k-points, light settings): from 9 s to 42 s (spin-polarised) on 16 vCPUs (AMD EPYC), summing to 79 s.", "r²SCAN relaxation, 2 runs (18 atoms): 27 s (140 k-points, 3 steps) and 6.8 min (60 k-points, spin-polarised, 9 steps) on 16 vCPUs (AMD EPYC).", "r²SCAN single point with band energies (18 atoms, 72 k-points, bands at 115 k-points): 27 s on 16 vCPUs (AMD EPYC).", "r²SCAN single point with density of states (18 atoms, 36 k-points, 288-point k-mesh for the density of states): 59 s on 16 vCPUs (Intel Xeon).", "r²SCAN+SOC single point with density of states (18 atoms, 36 k-points, 288-point k-mesh for the density of states): 1.9 min on 16 vCPUs (AMD EPYC).", "Together these used 3.3 vCPU-hours."]}}